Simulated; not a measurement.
{"formula": "CsRb3Cl4", "space_group": "Pm-3m", "property": "relaxed structure and formation energy", "method": {"name": "r²SCAN+rVV10", "program": "dft"}, "notes": ["A learned potential took the relaxation's first steps, and DFT finished it. No distortion of lower symmetry was looked for, except any that an order of spins or orbitals brings, so the crystal may be unstable against one.", "The hull is built from a list of measured and predicted phases of these elements, in the same method. Most of those were relaxed by a learned potential and then loosely by DFT, which in a few left the potential's cell as it was.", "A label such as Cl1 counts that element's sites, in the structure's order.", "The formation energy is relative to bcc Cs, bcc Rb and Cl₂ molecules.", "The gap of a halide in r²SCAN+rVV10 is typically 25 to 35% too narrow, by our tests."], "structure": {"cell": {"a": 6.662}, "sites": [["Cs", "1a", 0, 0, 0], ["Rb", "3c", 0, 0.5, 0.5], ["Cl", "1b", 0.5, 0.5, 0.5], ["Cl", "3d", 0.5, 0, 0]], "relaxed_in": "r²SCAN+rVV10", "before_relaxation": {"source": "a calculated one from the Open Quantum Materials Database", "space_group": "Pm", "cell": {"a": 6.734, "b": 6.735, "c": 6.736, "beta": 90}, "sites": [["Cs", "1a", 0, 0, 0], ["Rb", "1a", 0.4904, 0, 0.4994], ["Rb", "1b", 0.4996, 0.5, 0.9867], ["Rb", "1b", 0.9903, 0.5, 0.4867], ["Cl", "1a", 0.5001, 0, 0.9996], ["Cl", "1a", 0.9897, 0, 0.5], ["Cl", "1b", 0.4901, 0.5, 0.4866], ["Cl", "1b", 0.9998, 0.5, 0.986]]}}, "values": {"formation_energy_eV_per_atom": -2.271, "energy_above_hull_meV_per_atom": 26, "cohesive_energy_eV_per_atom": 3.34, "band_gap_eV": 5.27, "gap_is_direct": true, "least_direct_gap_eV": 5.27, "density_g_per_cm3": 2.98, "volume_Å3_per_atom": 36.96, "magnetic_order": "none", "dimensions_of_bonding": 3, "is_polar": false, "nearest_neighbours_Å": {"Cs–Cl": 3.33, "Rb–Cl": 3.33}, "neighbours": {"Cs": "6 Cl at 3.33 Å [CsCl₆ octahedron]", "Rb": "6 Cl at 3.33 Å [RbCl₆ octahedron]", "Cl1": "6 Rb at 3.33 Å", "Cl2": "2 Cs at 3.33 Å and 4 Rb at 3.33 Å"}, "lowest_mixture_of_other_formulas": [{"formula": "RbCl", "space_group": "Pm-3m", "share_of_atoms": 0.75, "formation_energy_eV_per_atom": -2.282, "structure_is_from": "the Materials Project"}, {"formula": "CsCl", "space_group": "Pm-3m", "share_of_atoms": 0.25, "formation_energy_eV_per_atom": -2.341, "structure_is_from": "the Materials Project"}], "energy_above_that_mixture_meV_per_atom": 26}, "notes_on_the_results": {"notes": ["The crystal's relaxation began in space group Pm with 8 atoms in the primitive cell, and ended within 0.03 Å of the higher symmetry of space group Pm-3m.", "Another structure of this formula, one from Alexandria in space group Cmmm, lies 6 meV per atom below the crystal. That structure has a formation energy of −2.277 eV per atom and 37.2 Å³ per atom, and is listed with 8 atoms in its primitive cell. On its own mesh of k-points, that structure's gap is 5.4 eV in r²SCAN+rVV10.", "The RbCl in the mixture lies 5 meV per atom below its usual form, which is in space group Fm-3m (COD 9009736).", "No moments survive from a start with parallel spins.", "The band gap is direct, at Γ."], "on_the_method": {"known_error": "On compounds with a large volume per atom in our tests, it missed measured formation enthalpies by 0.06 eV per atom and volumes by 1.7% on average. Its competing phases and elements may have used any of our builds. Put on one zero, their energies agreed within 0.13 meV per atom in nine of ten, but about one magnetic run in fifty ended in another state."}}, "run_times": {"relaxation_and_ground_state": ["The learned potential PET-MAD, first guess at the structure, which DFT may not use (8 atoms): 10 s on 4 vCPUs (AMD EPYC).", "r²SCAN+rVV10 single point (8 atoms, 36 k-points, spin-polarised): 14 s on 4 vCPUs (Intel Xeon).", "r²SCAN+rVV10 relaxation, 2 runs (8 atoms): 10 s (36 k-points, 6 steps) and 11 s (128 k-points, 2 steps) on 16 vCPUs (Intel Xeon).", "r²SCAN+rVV10 single point with band energies (8 atoms, 36 k-points, bands at 96 k-points): 11 s on 16 vCPUs (Intel Xeon).", "r²SCAN+rVV10 single point with band energies (8 atoms, 36 k-points, bands at 5 k-points): 9 s on 4 vCPUs (Intel Xeon).", "Together these used 11 vCPU-minutes."]}}